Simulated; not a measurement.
{"formula": "V2IrSi2", "space_group": "P4/mbm", "property": "Mössbauer parameters", "of": {"nucleus": "193Ir"}, "method": {"name": "r²SCAN", "program": "dft", "known_error": "These runs use the DFT code's usual PAW data, as the ground state did."}, "notes": ["The hyperfine field rests on the calculated magnetic order, leaves out its orbital and dipolar parts, which can be as large, and isn't given as a value. It has hardly been tested at this nucleus, and may be several times off.", "Spin–orbit coupling is left out, which can move the gradients at and beside Ir. In our tests it moved some heavy elements' by next to nothing, and Bi's in Bi₂Se₃ by over half.", "The gradients are those of the magnetic state, whose order, uneven filling of the orbitals or slight distortion can give a site a gradient or an asymmetry that the structure's symmetry forbids.", "The line was fitted to shifts from −2.26 to +0.26 mm/s, so one outside that range may be further off.", "The remaining notes are on the crystal's structure and ground state.", "r²SCAN can give a metal moments that are too large, or that the real one lacks, and can choose the wrong order."], "values": {"sites": {"Ir": {"isomer_shift_mm_per_s": 0.27, "quadrupole_splitting_mm_per_s": 1.19, "Vzz_1e21_V_per_m2": 7.71, "asymmetry": 0, "Vzz_axis": "along c", "contact_hyperfine_field_T": null}}}, "structure": {"cell": {"a": 6.027, "c": 3.798}, "sites": [["V", "4g", 0.1629, 0.6629, 0], ["Ir", "2b", 0, 0, 0.5], ["Si", "4h", 0.3624, 0.8624, 0.5]], "relaxed_in": "r²SCAN", "starting_structure": "a calculated one from the Alexandria database"}, "ground_state": {"method": "r²SCAN", "program": "dft", "energy_above_hull_meV_per_atom": 76, "magnetic_order": "antiferromagnetic"}, "notes_on_the_results": {"notes": ["The parameters are for atoms at rest. Velocities are for the γ ray of 73 keV. The splitting has the sign of eQVzz, for the ground level's tabulated quadrupole moment Q of +751 mb (Stone, IAEA, INDC(NDS)-0833, 2021).", "At Ir the calculation gives a contact hyperfine field of zero.", "By Löwdin's projections in the DFT code, Ir's d orbitals hold 8.11 electrons, and dxy + dx²−y² − (dxz + dyz)/2 − dz² is −0.23, with z along the axis of Vzz. These counts move charge from anions to cations, so they compare only between sites with like neighbours, and to about 0.03 electron. A positive imbalance makes Vzz more positive, but uneven p orbitals, which aren't counted, often outweigh it.", "The isomer shift is against Ir metal, from the density at the nucleus by a straight line that is fitted to the measured shifts of 7 sites. So few sites make the known error itself unsure, and five of them are complex ions, which we calculated in salts of our own choice."]}, "run_times": {"this_property": ["r²SCAN single point with electric field gradients (10 atoms, 2,800 k-points, spin-polarised): 2.0 min on 16 vCPUs (Intel Xeon).", "r²SCAN single point with electric field gradients on a coarser k-mesh as a check (10 atoms, 1,408 k-points, spin-polarised): 2.4 min on 4 vCPUs (Intel Xeon).", "r²SCAN single point (10 atoms, 576 k-points, spin-polarised): 42 s on 16 vCPUs (Intel Xeon).", "Together these used 52 vCPU-minutes."]}}